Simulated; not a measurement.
{"property": "capture of carriers at a defect's level", "host": "tetragonal SrTiO₃", "formula": "SrTiO3", "space_group": "I4/mcm", "defect": "Ni on a site of Ti", "symbol": "Ni_Ti", "level": "(-1/-2)", "series": ["Capture at the levels of Ni_Ti in tetragonal SrTiO₃", "Capture at the (-1/-2) level of Ni_Ti in tetragonal SrTiO₃, alone and with a neighbouring defect", "Capture at the (-1/-2) level of defects on a site of Ti in tetragonal SrTiO₃", "Capture at the (-1/-2) level of Ni on a cation's site, in several hosts"], "method": "Every value is calculated by DFT, and not measured, in our plane-wave PAW DFT code. Each is under its method's name: the screened hybrid HSE06; DD-r²SCAN, which is r²SCAN with a share of 1/ε∞ = 0.177 of unscreened exact exchange; the middle-range hybrid HISS; or plain r²SCAN, whose gap is too narrow. The cell has 130 sites, on r²SCAN's lattice, with one mean-value k-point and smooth cutoffs centred on 510 eV (HSE06 and HISS) and 540 eV (DD-r²SCAN and r²SCAN). Each charge's start came from a search of many sites, shapes and spins in r²SCAN and HSE06. HSE06 relaxed those starts. To find two states that a downhill path joins, one charge's structure is then given the other charge and relaxed. Each method relaxed both states at those spins, and followed each along the line through the minima, with closed shells kept unpolarised. Lower electronic states were searched for at both minima's structures, and not at the other points. The points take a looser SCF tolerance than the default, which moved a test's energy by under 0.2 meV. Where the carrier leaves its orbital on the defect, the difference of the two curves is extended as a straight line. Levels have Kumagai and Oba's correction (Phys. Rev. B 89, 195205), and count from that method's own band edges. The ions beyond the cell are added, as a second vibration that a point charge displaces, to the relaxation energies, Huang–Rhys factors, light, barriers and cross-sections. Cross-sections follow Alkauskas, Yan and Van de Walle (Phys. Rev. B 90, 075202), on each method's anharmonic curves. All take HSE06's electron–phonon coupling with the bands within 26 meV of the edge, uncorrected for the cell's charge, and a point charge's Sommerfeld factor at HSE06's harmonic mean mass. That analysis is by our own code. There is no spin–orbit coupling, dispersion term, vibrational entropy or narrowing of the gap by vibrations.", "lab_check": {"result": "This kind missed most of the marks that were set before it was compared with measurements. Only its levels passed. The figures are HSE06's, mostly for Si, Ge and GaN, and no gate oxide or silicon nitride was checked.", "levels": "Passed in HSE06 and DD-r²SCAN, and missed in the other two. 55 of 57 were found, and missed by 0.13 eV on average (10% of the gap), and by up to 0.67. DD-r²SCAN's missed by 0.13, HISS's by 0.18 and r²SCAN's by 0.28. Differences within a host missed by 0.14 eV, which is 90% of their mean size, though those over 0.2 eV had the right sign in 93% of pairs. The only three in oxides (Ga₂O₃ and ZnO) were all about 0.4 eV too shallow (34 to 71% of their depth). HSE06's gaps of GaN and AlN are 8% too narrow, and the other hybrids' 5 to 16% too wide. Oxides' gaps may be further off.", "relaxation_energies": "Missed. 20 were too large by 0.17 eV on average (53% of the measured mean), as an offset and not a factor, and the other hybrids' were larger still. In GaN about 0.07 eV of that comes from how the measured ones are defined. Changes within a host were good to 28%, and those over 0.1 eV had the right sign in 96% of pairs. Ten phonon energies were 37% too low, largely as they leave out the ions beyond the cell.", "light": "Missed. All 16 energies were too low, by 0.45 eV on average (17%; DD-r²SCAN's missed by 12% and HISS's by 11%) and by up to 1.3 in ZnO, though changes over 0.2 eV within a host all had the right sign. Ten widths in GaN were within 11% on average, but their order was unreliable.", "cross_sections": "Missed badly. 30 of 44 got a value. The 16 that release under three times their relaxation energy were off by a median factor of 10, and by up to 10⁵. The other 14 were off by a median factor of about 6,000, and by up to 10¹⁰ or more, nearly all too low, as were all 7 at attractive centres.", "barriers": "Missed. The cross-sections' own had a value for only 11, which missed by 0.02 eV on average, or as much as their size. Of the 16 classical barriers on the curves, 8 were under 0.1 eV, and the rest were 0.12 to 2.3 eV. So a high barrier or a small cross-section here doesn't show that the real capture is slow."}, "known_error": "A random sample, of 69 levels of 25 defects, was repeated in HSE06 in a cell about twice as large, at one k-point. In gaps over 2 eV the levels moved by 0.3% of the gap on average, the relaxation energies by 1.5% of their mean and the barriers by 5% of theirs. In narrower gaps those were 1.3%, 7% and 27%, the last mostly in a few cases. Cross-sections typically moved under twofold, but at worst by over 10⁵ (in Ge). By the later, fuller set of those repeats, about one in nine distances between the minima, and one in seven Huang–Rhys factors, moved by 10% or more. Searching 26 crossings in all coordinates changed their barriers by about 20% of their mean, and lowered 5 by over 0.1 eV. In a small cell, VASP's HSE06 repeated 172 sums of the two relaxation energies to 0.3% of their mean in the wider gaps, and to 0.5% in the narrower. In one more it ended in another electronic state, and was 55% higher. A barrier that rests on an extended curve is rough. Searching 47 defects again, with three times the random moves, found a state that was over 0.1 eV lower at 5 of their 154 stable charges (3%), all in oxides.", "definitions": "Q is the mass-weighted distance along the straight line from the higher charge's minimum (x = 0) to the lower's (x = 1). A charge's relaxation energy is its energy at the other's structure above its own minimum. Its phonon energy is from the cell's curvature along Q about that minimum, and its Huang–Rhys factor counts the phonons in its relaxation. A barrier on the curves is the least classical energy at which the two states meet, with the carrier at its band's edge. Tunnelling or a crossing off the line can make a real activation energy far lower, and a repulsive centre's field adds to it. Marcus's is (released − λ)²/4λ, for the mean relaxation energy λ, where the two are within twofold. A capture is inverted if it releases more than the final charge's relaxation energy. Light's energies are vertical ones, between the level and that band's edge. They're given where they lie in the gap and both charges keep the carrier on the defect, and don't show that it glows. A width is at half height, for a Gaussian. It takes one vibration along the line for all those in the cell, and so is narrower than they would give wherever soft and stiff ones both take part. A cross-section is for direct capture by many phonons alone, into one final structure, and is the coefficient over √(3kT/m), with the density-of-states mass. It leaves out capture through excited or hydrogen-like states, other vibrations, Auger capture and light, so a real one can be far larger. The carrier is taken to be in its band, though many oxides trap holes by themselves. A host's atom between the sites, with an empty site beside it, has sometimes just swung aside by about 1 Å, with its bonds whole. A small v is a vacancy.", "notes_with_values_in_HSE06_unless_they_name_another_method": ["This host has a very soft polar vibration, so its values depend more than most on the cell and the lattice.", "Some of these results are doubtful; see the notes after them."], "band_gap_eV": {"HSE06": 3.35, "DD-r²SCAN": 3.75, "HISS": 4.06, "r²SCAN": 2.3}, "level_above_valence_band_eV": {"HSE06": 0.88, "DD-r²SCAN": 0.99, "HISS": 1.06, "r²SCAN": 0.74}, "distance_between_the_minima_u½Å": {"HSE06": 2.23, "DD-r²SCAN": 2.34, "HISS": 2.71, "r²SCAN": 2.31}, "longest_move_of_an_atom_Å": {"HSE06": 0.15, "DD-r²SCAN": 0.17, "HISS": 0.17, "r²SCAN": 0.16}, "part_of_each_relaxation_energy_from_ions_beyond_the_cell_eV": 0.31, "states": [{"charge": -1, "net_spin_μB": 1, "structure_in_HSE06": "One Ni lies on a 6-fold site of Ti, with 6 O at 1.90 to 2.07 Å.", "relaxation_energy_eV": {"HSE06": 1.1, "DD-r²SCAN": 1.05, "HISS": 1.25, "r²SCAN": 0.88}, "phonon_energy_meV": {"HSE06": 38, "DD-r²SCAN": 35, "HISS": 33, "r²SCAN": 31}, "Huang_Rhys_factor": {"HSE06": 24.0, "DD-r²SCAN": 25.0, "HISS": 31.0, "r²SCAN": 22.0}}, {"charge": -2, "net_spin_μB": 2, "structure_in_HSE06": "One Ni lies on a 6-fold site of Ti, with 6 O at 2.04 to 2.05 Å.", "relaxation_energy_eV": {"HSE06": 1.28, "DD-r²SCAN": 1.25, "HISS": 1.45, "r²SCAN": 1.0}, "phonon_energy_meV": {"HSE06": 42, "DD-r²SCAN": 40, "HISS": 38, "r²SCAN": 35}, "Huang_Rhys_factor": {"HSE06": 26.0, "DD-r²SCAN": 27.0, "HISS": 34.0, "r²SCAN": 23.0}}], "electron_capture": {"reaction": "Ni_Ti(-1) + e⁻ → Ni_Ti(-2)", "centre": "repulsive", "energy_released_eV": {"HSE06": 2.48, "DD-r²SCAN": 2.76, "HISS": 3.0, "r²SCAN": 1.56}, "barrier_on_the_curves_eV": {"r²SCAN": 0.08}, "Marcus's_barrier_eV": {"HSE06": 0.35, "DD-r²SCAN": 0.57, "HISS": 0.51, "r²SCAN": 0.1}, "emitted_light_eV": {"HSE06": 1.2, "DD-r²SCAN": 1.52, "HISS": 1.55, "r²SCAN": 0.56}, "its_width_at_0_K_eV": {"HSE06": 0.61, "DD-r²SCAN": 0.6, "HISS": 0.62}, "doubts_on_the_cross_section": "With the coupling at Ni_Ti(-1) instead, HSE06 gives 2e-20 cm².", "direct_multiphonon_cross_section_at_300_K_cm²": {"HSE06": 3.6e-18, "DD-r²SCAN": 9.6e-20, "HISS": 2e-19, "r²SCAN": 3.4e-16}, "its_range_among_the_hybrids_in_decades": 1.6, "in_HSE06": {"coupling_eV_per_u½Å": 0.015, "coupling_taken_at": "Ni_Ti(-2)", "Sommerfeld_factor_at_300_K": 0.83, "coefficient_at_300_K_cm³_per_s": 4.1e-11, "cross_section_cm²": {"150 K": 1.3e-18, "450 K": 9.7e-18}, "its_activation_energy_near_300_K_eV": 0.06}}, "hole_capture": {"reaction": "Ni_Ti(-2) + h⁺ → Ni_Ti(-1)", "centre": "attractive", "energy_released_eV": {"HSE06": 0.88, "DD-r²SCAN": 0.99, "HISS": 1.06, "r²SCAN": 0.74}, "barrier_rests_on_an_extended_curve_in": "DD-r²SCAN", "barrier_on_the_curves_eV": {"HSE06": 0.01, "DD-r²SCAN": 0.0, "HISS": 0.01, "r²SCAN": 0.01}, "Marcus's_barrier_eV": {"HSE06": 0.02, "DD-r²SCAN": 0.01, "HISS": 0.02, "r²SCAN": 0.01}, "absorbed_light_that_frees_the_carrier_eV": {"HSE06": 2.15, "DD-r²SCAN": 2.23, "HISS": 2.5, "r²SCAN": 1.74}, "doubts_on_the_cross_section": "An attractive centre often captures much faster through its hydrogen-like states.", "direct_multiphonon_cross_section_at_300_K_cm²": {"HSE06": 2e-15, "DD-r²SCAN": 3.2e-15, "HISS": 3.4e-15, "r²SCAN": 3.1e-15}, "its_range_among_the_hybrids_in_decades": 0.2, "in_HSE06": {"coupling_eV_per_u½Å": 0.011, "coupling_taken_at": "Ni_Ti(-1)", "Sommerfeld_factor_at_300_K": 1.7, "coefficient_at_300_K_cm³_per_s": 1.3e-08, "cross_section_cm²": {"150 K": 3.6e-15, "450 K": 1.4e-15}, "its_activation_energy_near_300_K_eV": -0.02}}, "agreement_between_methods": {"the_level_lies": {"in the gap's lower half": "HSE06, DD-r²SCAN, HISS and r²SCAN"}, "the_lower_barrier_on_the_curves_is": {"the hole's": "HSE06, DD-r²SCAN, HISS and r²SCAN"}, "the_electron's_capture_is": {"inverted": "HSE06, DD-r²SCAN, HISS and r²SCAN"}, "the_hole's_capture_is": {"not inverted": "HSE06, DD-r²SCAN, HISS and r²SCAN"}, "range_of_λ_among_the_hybrids_as_percent_of_its_mean": 16}, "atoms_in_HSE06": {"orbital_that_takes_the_carrier": "By Löwdin's projections at x = 0.5 and one k-point, which can make like atoms differ, it has 43% on Ni1 (mostly d), 12% on O1 (mostly p), 12% on O2 (mostly p), 10% on O3 (mostly p) and 9% on O4 (mostly p), and 3% on the half of the atoms that is furthest from the defect.", "bonds_and_near_distances_that_change_most_Å_from_-1_to_-2": ["Ti2–O1 1.997 → 1.828", "Ti1–O2 1.988 → 1.826", "O1–Ni1 1.903 → 2.036", "O2–Ni1 1.906 → 2.038", "Ti3–O7 2.039 → 1.919", "Ti2–O7 1.910 → 2.025"], "columns": "atom | place at x = 0, in Å from the defect's middle | move to x = 1, in Å | moments at x = 0 and 1, in μB | Bader charges likewise", "nearest_atoms": ["Ni1 | 0.00 0.00 0.00 | -0.01 0.00 0.00 | 0.93 1.71 | 1.53 1.35", "O1 | -1.37 -1.31 -0.07 | -0.14 -0.06 -0.01 | -0.03 0.04 | -1.28 -1.32", "O2 | -1.31 1.39 0.04 | -0.04 0.14 0.01 | -0.03 0.04 | -1.28 -1.31", "O3 | 1.33 -1.39 -0.05 | 0.02 -0.13 -0.01 | -0.02 0.04 | -1.28 -1.31", "O4 | 1.41 1.32 0.04 | 0.11 0.03 0.00 | -0.01 0.04 | -1.28 -1.30", "O5 | 0.02 -0.08 2.05 | -0.02 -0.02 -0.01 | 0.07 0.04 | -1.30 -1.32", "O6 | 0.02 0.09 -2.06 | -0.01 0.01 0.02 | 0.06 0.04 | -1.29 -1.31", "Sr1 | 2.70 -0.02 -1.92 | 0.01 0.00 0.01 | 0.00 0.00 | 1.64 1.63", "Sr2 | -0.04 2.71 -1.90 | 0.01 0.01 0.00 | 0.00 0.00 | 1.64 1.63", "Sr3 | -0.03 -2.71 -1.91 | -0.01 -0.02 -0.01 | 0.00 0.00 | 1.64 1.63", "Sr4 | -2.74 -0.01 -1.89 | -0.02 0.00 -0.02 | 0.00 0.00 | 1.64 1.63", "Sr5 | 2.69 -0.01 1.96 | 0.01 -0.01 -0.01 | 0.00 0.00 | 1.64 1.63", "Sr6 | -0.03 2.70 1.96 | 0.02 0.02 0.01 | 0.00 0.00 | 1.64 1.63", "Sr7 | -0.03 -2.72 1.95 | 0.00 0.00 0.01 | 0.00 0.00 | 1.64 1.63", "Ti1 | -2.78 2.72 0.04 | 0.03 -0.02 0.01 | 0.00 0.01 | 2.39 2.38", "Ti2 | -2.77 -2.73 0.05 | 0.01 0.04 -0.01 | 0.00 0.01 | 2.39 2.38", "Ti3 | -5.56 -5.52 0.05 | 0.03 0.04 -0.01 | 0.00 0.00 | 2.40 2.40", "O7 | -4.04 -4.16 0.03 | -0.01 -0.10 0.02 | 0.00 0.00 | -1.36 -1.37"]}, "curves_in_HSE06": {"columns": "x | Q in u½Å | the cell's energy in eV above its own minimum, of Ni_Ti(-1) | of Ni_Ti(-2). Brackets mark a point that the curve leaves out, as one charge's electrons are changing their state there or before it, and a dash one that wasn't obtained.", "points": ["-1.63 | -3.62 | 2.629 | –", "-1.23 | -2.74 | 1.423 | (4.197)", "-0.83 | -1.85 | 0.617 | 3.162", "-0.41 | -0.92 | 0.147 | 1.898", "0.00 | 0.00 | 0.000 | 0.964", "0.25 | 0.56 | 0.051 | 0.550", "0.50 | 1.11 | 0.203 | 0.249", "0.75 | 1.67 | 0.451 | 0.064", "1.00 | 2.23 | 0.787 | 0.000", "1.37 | 3.05 | (1.093) | 0.153", "1.73 | 3.85 | – | 0.622", "2.07 | 4.61 | – | 1.426", "2.41 | 5.37 | – | 2.632"]}, "host_crystal": {"primitive_cell_Å": ["-5.5178 0.0000 0.0000", "0.0000 -5.5178 0.0000", "2.7589 2.7589 3.9129"], "supercell_matrix": [[-2, 1, 0], [-1, -1, 1], [2, 1, 3]], "nearest_image_Å": 12.3, "means_over_directions_in_r²SCAN": {"optical_permittivity": 5.65, "static_permittivity": 335.0, "mean_longitudinal_optical_phonon_meV": 91}, "masses_of_one_band_and_valley_in_HSE06": {"electron": {"density_of_states": 1.0, "harmonic_mean": 0.59}, "hole": {"density_of_states": 3.2, "harmonic_mean": 1.2}}}, "notes_on_the_results": {"notes_with_values_in_HSE06_unless_they_name_another_method": ["Ni_Ti(-1) is never the lowest charge (a negative U), by at least 0.01 eV: 0 and -2 are equal at 0.88 eV from the valence band's edge.", "At the other charge's structure Ni_Ti(-1) has a lower electronic state than the one whose values are given: by 0.05 eV in HSE06 (net spin 3 μB) and 0.09 eV in HISS (net spin 3 μB).", "In DD-r²SCAN the carrier changes its orbital on the defect between the minima. The curves keep to one orbital, so barriers beyond that change are less sure.", "In the search for starts, HSE06's perfect cell of this host gained energy by distorting, and a defect's two charges may take unequal parts of that gain."]}, "run_times": ["HSE06 relaxation and search for lower electronic states in our DFT code, 3 runs (130 atoms): 29 to 38 s each on one H100.", "HSE06 in our DFT code: both charges' relaxations, the points of both curves, and the searches for lower electronic states (130 atoms): 238 s on one H100.", "HSE06 relaxation of the perfect supercell, and band edges in the primitive cell, in our DFT code (130 atoms): 22 s on one H100.", "HSE06 electron–phonon couplings with the band edges in our DFT code (130 atoms): 149 s on one H100.", "DD-r²SCAN in our DFT code: both charges' relaxations, the points of both curves, and the searches for lower electronic states (130 atoms): 323 s on one H100.", "DD-r²SCAN relaxation of the perfect supercell, and band edges in the primitive cell, in our DFT code (130 atoms): 32 s on one H100.", "HISS in our DFT code: both charges' relaxations, the points of both curves, and the searches for lower electronic states (130 atoms): 416 s on one H100.", "HISS relaxation of the perfect supercell, and band edges in the primitive cell, in our DFT code (130 atoms): 38 s on one H100.", "r²SCAN in our DFT code: both charges' relaxations, the points of both curves, and the searches for lower electronic states (130 atoms): 1,001 s on 32 vCPUs (AMD EPYC 9755).", "r²SCAN relaxation of the perfect supercell, and band edges in the primitive cell, in our DFT code (130 atoms): 18 s on 32 vCPUs (Intel Xeon)."]}